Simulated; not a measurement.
{"film": "amorphous In₂O₃", "defect": "an oxygen vacancy", "method": "Plane-wave PAW DFT in VASP 6.6.1, with the potentials In_d, Ga_d_GW, Zn, O and H, at 450 eV, in a periodic amorphous cell of about 72 metal atoms, made self-consistent at the one k-point (¼, ¼, ¼). Each run begins with a rough one in PBEsol, which in a charged cell gives a BRMIX warning, as it starts from neutral atoms. Every run is a single point at a structure that r²SCAN relaxed in our DFT code, in a cell that a learned potential had quenched. A defect's structure is a minimum from a search about one site. It needn't be the lowest there, nor its charge the stable one. The cell has one defect for about 100 O, and a uniform background cancels any charge. Its O are matched to the perfect film's by the least movement, which also names any vacant site, and a distance from the defect is from the nearest of that site and its H. r²SCAN and LAK are meta-GGAs, and HSE06 is a screened hybrid. A shift is a core electron's binding energy, as XPS sees it, less its element's mean in the perfect cell. An initial-state shift has no hole, and is that of the depth of r²SCAN's 1s level, for the metals too. A shift with the hole comes from the cost in total energy of taking an electron from one atom's O 1s, In 3d, Ga 2p or Zn 2p shell and out of the cell, while the valence electrons relax, without spin, and the atoms and the other core electrons are held. That cost less the 1s level's depth is set against its mean over eight O, or two atoms of that metal, drawn at random from the perfect cell, and the difference is added to the initial-state shift. A defect's cell is aligned with the perfect one on the levels of the half of the atoms that lie furthest from the defect. The atoms described are any hydroxyl's O, the nearest metal to any H on metal and, where electrons are trapped, the nearby metal or pair of metals whose spheres gain most s electrons in r²SCAN. Beside an H, those must also match the metals that hold the electrons in our DFT code. If that leaves no O or no metal, the most changed one is added, which is that within 4 Å whose 1s level the defect moves most, up or down. In, Ga and Zn count as bonded to O within 2.65, 2.35 and 2.5 Å, and to H within 2.45, 2.2 and 2.25, and H to O within 1.3.", "film's_making": "The film is modelled by 7 cubic, periodic and stoichiometric cells of 180 atoms, with no surface and no hydrogen of their own. A learned potential cooled each from a melt, at 30 K/ps from 1,900 to 700 K, at no pressure. Most compositions were cooled more slowly, but those like this one then tend to crystallise. 5 more of this film's cells were dropped for beginning to crystallise. r²SCAN relaxed the cells to zero pressure, though a cube keeps a shear stress of about 1 GPa, and aged them: it put a vacancy (neutral, and +2) or a proton at each O, or a hydride beside each metal atom, relaxed, undid that and relaxed again, and kept any form that was over 0.04 eV lower with no O–O or metal–metal bond. A wider search can still find lower ones. A sputtered or ALD film isn't made so, and its structure may differ.", "known_errors": "An initial-state shift can have the wrong sign beside a defect: in our first 450 or so defects, r²SCAN's hole added 0.4 to 1.0 eV at a hydroxyl, and took 0.3 to 1.0 eV from a metal with trapped electrons, 0.2 ± 0.1 from a hydride's metal and 0.1 ± 0.2 from an O beside a vacancy. Beside a charged defect that was alone, with no free carriers, the shifts would be roughly 0.2 eV higher for each positive charge and lower for each negative one, which can be 100% of them, and that isn't added. The few drawn atoms leave the zero of the shifts with a hole unsure by about 0.04 eV, or 8% of a shift of 0.5 eV. In five defects' cells, a cutoff of 600 eV or four k-points moved r²SCAN's shifts by at most 0.01 eV, or 2% of their mean size. Between gases, such shifts were within about 5% of those of PySCF with all electrons, though each metal had only two or three gases. No larger cell was tried, and no second code has repeated a film.", "lab_check": "Against hydroxyls' measured O 1s shifts in eight crystalline hydroxides and oxyhydroxides, r²SCAN's were 14% (0.16 eV) off on average, mostly too small, which passes our bar of 25%. LAK's and HSE06's were 12% off. In amorphous InGaZnO₄, ZnGa₂O₄ and ZnAl₂O₄, seven separations of O 1s from a metal's line, less the same in that metal's own oxide, were 92% (0.23 eV) off in r²SCAN, which misses that bar, though the sources themselves scatter by 0.1 to 0.3 eV. The shifts of metal–metal bonds in GaSe and InSe had the right sign and were 33% too small, but are too few for a test. No shift at a vacancy or a hydride was checked.", "series": "XPS shifts: oxygen vacancies in amorphous In₂O₃", "cell": {"name": "cell 5, site 174", "atoms_with_no_defect": "In72 O108", "side_Å": 13.43, "film's_density_g/cm³": 6.77}, "charge": "+2", "metals_about_the_vacant_site_in_the_perfect_film": "In3", "atoms_within_4_Å_of_the_defect_or_described_below,_by_their_numbers_in_this_cell,_xyz_in_Å": "the vacant site: 0.00 0.00 0.00; O 108: -0.28 -1.33 -0.90; O 121: -1.33 1.06 1.12; In 60: 0.94 -1.90 0.68; In 67: -1.22 0.29 -1.88; In 41: 1.86 1.42 -0.25; O 131: 0.26 1.87 -1.55; O 146: 2.53 -0.21 0.91; O 74: 0.66 -1.33 2.72; In 57: -0.96 2.97 0.12; In 54: -0.83 0.58 3.03; O 120: 1.08 3.03 0.87; In 55: 0.97 -2.10 -2.52; O 133: 2.27 -2.39 -0.93; In 22: -3.35 0.68 0.46; O 92: -3.14 -0.60 -1.37; O 93: 2.81 0.51 -1.99; O 163: -2.57 2.14 -1.04; O 91: 0.25 -0.34 -3.48; In 24: 2.37 -0.12 3.17", "atoms": [{"line": "O 1s of atom 131", "is": "the most changed O within 4 Å", "neighbours_(and_how_many_O_each_metal_has)": "In at 2.11 Å (5 O), In at 2.19 Å (6 O), In at 2.31 Å (6 O), In at 2.34 Å (6 O), In at 2.62 Å (6 O)", "from_the_defect_Å": 2.44, "in_the_perfect_film": "In at 2.16 Å (6 O), In at 2.17 Å (6 O), In at 2.29 Å (6 O), In at 2.32 Å (6 O), In at 2.53 Å (6 O)", "moved_from_there_Å": 0.27, "initial-state_shift_in_r²SCAN_eV": 0.43, "of_which_the_change_from_the_perfect_film_eV": 0.51, "shift_with_the_hole_eV": {"r²SCAN": 0.39, "LAK": 0.42, "HSE06": 0.41}}, {"line": "In 3d of atom 41", "is": "the most changed metal within 4 Å", "neighbours": "O at 2.11, 2.11, 2.12, 2.18 and 2.19 Å; nearest metal In at 3.24 Å", "from_the_defect_Å": 2.35, "in_the_perfect_film": "O at 2.15, 2.17, 2.17, 2.17, 2.20 and 2.30 Å; nearest metal In at 3.22 Å", "moved_from_there_Å": 0.18, "initial-state_shift_in_r²SCAN_eV": 0.36, "of_which_the_change_from_the_perfect_film_eV": 0.56, "shift_with_the_hole_eV": {"r²SCAN": 0.35, "LAK": 0.39, "HSE06": 0.37}}], "other_atoms_within_4_Å": {"columns": "the atom (and its neighbours), its distance from the defect in Å, its initial-state shift in r²SCAN, and the change in that from the perfect film, in eV", "rows": ["O 108 (In3) 1.63 -0.23 0.40", "O 121 (In3) 2.04 0.23 0.28", "In 60 (5 O) 2.22 0.29 0.43", "In 67 (6 O) 2.26 0.22 -0.02", "O 146 (In4) 2.69 0.62 0.47", "O 74 (In4) 3.10 0.48 0.12", "In 57 (6 O) 3.12 0.01 -0.07", "In 54 (5 O) 3.20 0.41 0.08", "O 120 (In4, was In3) 3.33 0.16 0.13", "In 55 (5 O, was 6 O) 3.42 -0.02 0.15", "O 133 (In3) 3.43 -0.26 0.15", "In 22 (6 O, was 5 O) 3.45 -0.27 -0.02", "O 92 (In4) 3.48 0.09 -0.08", "O 93 (In4) 3.48 0.09 0.33", "O 163 (In4) 3.50 0.10 -0.03", "O 91 (In4) 3.50 0.12 -0.09", "In 24 (6 O) 3.95 0.13 0.02"]}, "initial-state_shifts_in_r²SCAN_of_the_cell's_107_O": {"mean_change_from_the_perfect_film_of_the_11_within_4_Å_eV": 0.2, "greatest_eV": {"here": 0.68, "at_the_same_sites_in_the_perfect_film": 0.71}, "number_over_+0.8_eV": {"here": 0, "at_the_same_sites_in_the_perfect_film": 0}}, "rough_addition_to_the_shifts_beside_the_defect_if_it_were_alone,_with_no_background_or_free_carriers,_as_a_point_charge_in_the_film's_calculated_static_permittivity_eV": 0.31, "mean_seconds_for_one_hole_on_16_vCPUs,_with_the_last_two_starting_from_r²SCAN's_orbitals": {"the start in PBEsol": 269, "r²SCAN": 351, "LAK": 553, "HSE06": 2670}, "run_times": ["r²SCAN ground state, with core levels and field gradients, in VASP, 2 runs (179 to 180 atoms): 799 to 911 s each on 16 vCPUs (AMD EPYC).", "single points with a core hole in r²SCAN, then LAK, then HSE06, in VASP, 2 runs (179 atoms): 2,446 to 5,243 s each on 16 vCPUs (Intel Xeon).", "LAK ground state, with core levels and field gradients, in VASP (179 atoms): 489 s on 16 vCPUs (AMD EPYC).", "HSE06 ground state, with core levels and field gradients, in VASP (179 atoms): 2,904 s on 16 vCPUs (AMD EPYC)."]}